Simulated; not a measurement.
{"formula": "YbB6", "space_group": "Pm-3m", "property": "the band gap in LAK, TASK, mTASK or HLE17, semilocal stand-ins for a hybrid", "method": {"name": "a meta-GGA made for gaps, starting from the crystal as relaxed in r²SCAN", "program": "VASP 6.6.1", "settings": {"functional": "TASK"}, "run_in": "TASK", "in_general": "Each meta-GGA is self-consistent on the ground state's structure and magnetic order, without spin–orbit coupling. In our tests against measured gaps, mean errors for s–p semiconductors and wide-gap insulators were: TASK +0.1 and −0.5 eV, mTASK +0.4 and +0.5, LAK −0.2 and −2.4, HLE17 −0.3 and −1.7, and r²SCAN −0.6 and −2.5. All were low for oxides with empty d shells, and TASK averaged −0.7 in oxides and fluorides. VASP gives the levels, and our own scripts find the band edges. Any check in GPAW calls Libxc through a wrapper of our own for LAK and HLE17, and makes some of its PAW files afresh.", "caveats": ["In an insulator, potentials of this kind put the f levels of Yb too near the Fermi level. So a real gap that involves them usually comes out too small, and is often missing where the shell holds electrons."]}, "notes": ["In an insulator, potentials of this kind put the f levels of Yb too near the Fermi level. So a real gap that involves them usually comes out too small, and is often missing where the shell holds electrons."], "structure": {"cell": {"a": 4.111}, "sites": [["Yb", "1a", 0, 0, 0], ["B", "6f", 0.2006, 0.5, 0.5]], "relaxed_in": "r²SCAN", "starting_structure": "a calculated one from the Materials Project"}, "values": {"band_gap_in_TASK_in_eV": 0, "excess_of_the_least_direct_gap_over_the_band_gap_in_TASK_in_eV": null}, "notes_on_the_results": {"notes": ["Band gap in TASK, by VASP, on the structure that r²SCAN gave: none, or under 0.05 eV, as the valence and conduction bands touch or nearly do.", "Band gap in r²SCAN itself, by our DFT code in the ground state: none, as the valence and conduction bands overlap, by at least 0.04 eV. The valence bands' top is at a point near k = (0.34, 0.05, 0.01), and the conduction bands' bottom at a point near k = (0.5, 0.11, 0.01). The bands cross or nearly do, for instance at a point near k = (0.34, 0.05, 0.01). Here k is in the reciprocal axes of the conventional cell."]}, "run_times": {"this_calculation": ["VASP, TASK ground state and band-edge search (7 atoms, 500 k-points): 61 s on 16 vCPUs (AMD EPYC)."]}}